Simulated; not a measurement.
{"formula": "Ca2ScOsO6", "space_group": "P2_1/c", "property": "altermagnetism and spin splitting", "method": {"name": "r²SCAN", "program": "dft", "known_error": "Its classing of a given order agreed with a second analysis for all 137 antiferromagnets in our tests, and r²SCAN overstated the largest splitting by 40% in the one metal that we set against photoemission (Yang et al., arXiv:2405.12575)."}, "notes": ["These values belong to the calculated collinear order, which may well not be the real one, and another order would have others.", "A mean splitting is over a k-mesh with points where symmetry allows no splitting, which in our tests made it typically 5% too low, and can hide most of a small one.", "The remaining notes are on the crystal's structure and ground state.", "With spin–orbit coupling a gap in r²SCAN is usually too narrow, so it needn't be nearer the real one than the gap without.", "The magnetic orders were compared without spin–orbit coupling, which is strong on Os, and can change which is lowest.", "r²SCAN can choose the wrong magnetic order, or give one to a crystal that really has none."], "caution": "The crystal's structure or ground state is in some doubt; see the notes after the results.", "values": {"is_altermagnet": true, "largest_spin_moment_within_a_sphere_μB": 1.35, "wave_type": "d", "mean_splitting_in_the_top_1_eV_of_filled_states_eV": 0.017, "mean_splitting_in_the_bottom_1_eV_of_empty_states_eV": 0.016, "largest_splitting_in_those_filled_states_eV": 0.083, "is_clearly_below_other_sorts_of_order": false, "best_other_order_less_best_altermagnet_meV_per_magnetic_atom": 0.0}, "structure": {"cell": {"a": 5.449, "b": 5.615, "c": 9.495, "beta": 124.85}, "sites": [["Ca", "4e", 0.2627, 0.0529, 0.7497], ["Sc", "2a", 0, 0, 0], ["Os", "2d", 0.5, 0, 0.5], ["O", "4e", 0.1652, 0.0299, 0.2581], ["O", "4e", 0.2573, 0.6963, 0.0476], ["O", "4e", 0.3579, 0.2118, 0.0501]], "relaxed_in": "r²SCAN", "starting_structure": "a calculated one from the Materials Project"}, "ground_state": {"method": "r²SCAN", "program": "dft", "energy_above_hull_meV_per_atom": 0, "magnetic_order": "antiferromagnetic"}, "notes_on_the_results": {"notes": ["In the calculated order, spins are parallel out to 5.45 Å, and opposed in all of the Os–Os pairs at 5.52 Å and in none at 5.62 Å. The real crystal's pattern can be another.", "It is an altermagnet, of d-wave type. No translation or inversion takes one spin's atoms to the other's, but a twofold screw rotation does. So the two spins' bands are split, with a sign that changes across two surfaces through Γ. Of the orders that were searched, the best that isn't an altermagnet lies 1.4 meV per Os higher. That compares the best order of each sort on the structure and k-points of the search's rougher runs, and so leaves out what each gains by relaxing. The two oppose about the same shares of the near pairs of spins, so a list of orders by those shares may show them as one. An order that alternates from cell to cell is no altermagnet. For each of the 7 distinct ways to double the cell, the one that is most like this order was also run, with no atom moved from this order's own relaxed structure. The lowest of those, which alternates across the (110) planes, lies within 1 meV per Os of it, which is too close to rank. The energy that is given for the best other order counts the lowest of the doubled cells too.", "The splittings leave out spin–orbit coupling, and are between each band and the same band of the other spin at its k-point. The largest splitting found in the top 1 eV of the filled states is 0.083 eV, between −0.49 and −0.41 eV from the valence top, at a point near k = (0.3, 0.19, −0.72). Bands are paired in order of energy, which understates a splitting where they cross. Here k is in the reciprocal axes of the conventional cell. Spin–orbit coupling can quench or turn the moments of Os, so the real order is unsure.", "The remaining notes are on the crystal's structure and ground state.", "Without a U, the gap in r²SCAN of a compound with moments on an open d shell can be several times too narrow."]}, "run_times": {"this_property": ["r²SCAN single point, 8 runs (spin-polarised): from 17 s (20 atoms, 96 k-points) to 43 s (40 atoms, 48 k-points) on 16 vCPUs (AMD EPYC), summing to 4.0 min."]}}